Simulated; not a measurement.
{"formula": "VPd3", "space_group": "I4/mmm", "property": "electric field gradients and quadrupole couplings", "method": {"name": "r²SCAN", "program": "dft", "known_error": "In our tests on 74 crystals, none a known magnet or with a U, 83 quadrupole couplings lay typically 10% from the measured ones, but small ones can be far off, and in four salts with nearly degenerate d orbitals Fe's Mössbauer splittings were mostly 1.6 to 3 times too large."}, "notes": ["The gradients are for atoms at rest. Vzz is the tensor's principal value of largest size. A coupling is the size of eQVzz/h, for the isotope's tabulated quadrupole moment Q (Stone, IAEA, INDC(NDS)-0833, 2021). A site's number counts its element's sites in the structure's order.", "The gradients are those of the magnetic state, whose order, uneven filling of the orbitals or slight distortion can give a site a gradient or an asymmetry that the structure's symmetry forbids. Where it makes a site's atoms differ, the largest is given. An NQR line leaves out the hyperfine field of that order, which would split it.", "The remaining notes are on the crystal's structure and ground state.", "r²SCAN can give a metal moments that are too large, or that the real one lacks, and can choose the wrong order."], "caution": "Some of these results are doubtful; see the notes after them.", "structure": {"cell": {"a": 3.849, "c": 7.826}, "sites": [["V", "2a", 0, 0, 0], ["Pd", "2b", 0, 0, 0.5], ["Pd", "4d", 0, 0.5, 0.25]], "relaxed_in": "r²SCAN", "starting_structure": "a measured one from the Crystallography Open Database"}, "values": {"sites": {"V": {"Vzz_1e21_V_per_m2": -0.66, "asymmetry": 0.88, "Vzz_axis": "along c", "isotope": "51V", "quadrupole_coupling_size_MHz": 0.836, "highest_NQR_line_MHz": 0.164}, "Pd1": {"Vzz_1e21_V_per_m2": null}, "Pd2": {"Vzz_1e21_V_per_m2": null}}}, "ground_state": {"method": "r²SCAN", "program": "dft", "energy_above_hull_meV_per_atom": 0, "magnetic_order": "antiferromagnetic"}, "notes_on_the_results": {"notes": ["In 10²¹ V/m², Vzz comes out as −10.0 (asymmetry 0.07) at Pd1 and +3.53 (asymmetry 0.08) at Pd2. That isn't given as a value, since it's what is left of large parts that cancel, on which our codes have disagreed.", "By Löwdin's projections, V's d orbitals hold 3.70 electrons, and dxy + dx²−y² − (dxz + dyz)/2 − dz² is −0.04, with z along the axis of Vzz. These counts move charge from anions to cations, so they compare only between sites with like neighbours, and to about 0.03 electron. A positive imbalance makes Vzz more positive, but uneven p orbitals, which aren't counted, often outweigh it.", "Where the asymmetry is near 1, Vzz's sign and axis say little."]}, "run_times": {"this_property": ["r²SCAN single point with electric field gradients, 2 runs (8 atoms, spin-polarised): 35 s (1,536 k-points) and 71 s (3,456 k-points) on 16 vCPUs (AMD EPYC).", "r²SCAN single point (8 atoms, 810 k-points, spin-polarised): 20 s on 16 vCPUs (AMD EPYC).", "Together these used 34 vCPU-minutes."]}}